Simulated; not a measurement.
{"formula": "Li(NH3)BH4", "space_group": "Pnma", "property": "point defect", "of": {"defect": "O on N's site"}, "method": {"name": "r²SCAN+rVV10 supercell at one k-point, searched from several starting structures in PBEsol, corrected for its size, and set against HSE06's band edges", "program": "VASP 6.6.1, with our DFT code for the band edges and the permittivity, and pydefect 0.10.1 for the correction", "known_error": "Twenty donors' levels were 0.15 eV from measured ones on average, but the seven deeper than 0.1 eV were 0.4 off and the worst 1.4; formation energies were 0.5 eV off for Schottky and Frenkel pairs, nearly all in halides, and a like calculation of neutral oxygen vacancies was 0.8 eV off."}, "notes": ["Charges from +1 to −1 were calculated, in a supercell of 160 atoms whose images lie 10.5 Å apart. There, at one mean-value k-point, away from Γ, VASP relaxed twelve defect structures with PBEsol, and then, with r²SCAN+rVV10, the best at each charge that the defect held. A relaxation stops, often at its first step in the second functional, once it is predicted to gain under 4 meV more in the first or 8 meV in the second, and that gain is counted. One that runs out of steps may have up to 50 meV left. The size correction (after Kumagai and Oba) uses a static permittivity of 3.2 to 8.5 by axis.", "Only the nearest neighbours are listed, so longer bonds may be left out.", "The remaining notes are on the crystal's structure and ground state.", "The gap in r²SCAN+rVV10 is typically 20 to 30% too narrow, by our tests."], "caution": "Some of these results are doubtful; see the notes after them.", "structure": {"cell": {"a": 5.673, "b": 4.392, "c": 14.001}, "sites": [["Li", "4c", 0.1235, 0.25, 0.0737], ["B", "4c", 0.0785, 0.25, 0.8998], ["N", "4c", 0.4235, 0.25, 0.15], ["H", "4c", 0.2629, 0.25, 0.9454], ["H", "4c", 0.3876, 0.25, 0.2212], ["H", "4c", 0.408, 0.25, 0.5459], ["H", "8d", 0.0291, 0.0666, 0.3616], ["H", "8d", 0.0714, 0.0261, 0.8487]], "relaxed_in": "r²SCAN+rVV10", "starting_structure": "a calculated one from the Materials Project"}, "values": {"stable_charges": null, "transition_levels": null, "formation_energy_with_fermi_level_at_valence_band_top_eV": null, "formation_energy_with_fermi_level_in_mid_gap_eV": null}, "ground_state": {"method": "r²SCAN+rVV10", "program": "our DFT code", "energy_above_hull_meV_per_atom": 0, "magnetic_order": "none"}, "notes_on_the_results": {"notes": ["The band edges are HSE06's, by our DFT code, 7.4 eV apart. Aligned by the mean electrostatic potential, HSE06's valence-band top lies 0.70 eV below r²SCAN+rVV10's, and its conduction-band bottom 0.40 eV above r²SCAN+rVV10's, whose gap is 6.28 eV with the supercell's settings. Unless it is said below, a deep level stays put while those edges move, so its depth changes by that edge's shift.", "The defect's levels aren't settled, since at a charge of −1 a run didn't finish or didn't settle.", "The study goes on without counting those runs of the defect, so none of the numbers below is settled. As the Fermi level rises through the gap, the defect's charge goes from +1 to −1. (+1/−1) lies 4.04 eV above the valence-band top and 3.34 eV below the conduction-band bottom. It takes more than one electron at once (negative U), and there the charge 0 lies 0.61 eV higher. A missing state could only deepen the donor level.", "At a charge of +1, it has 3 H at 1.01 to 1.04 Å, where N had 3 H at 1.02 Å, and lies 0.7 Å off the site, and 2 H atoms have moved 0.8 to 0.9 Å off their sites. At a charge of −1, it has 1 H at 0.96 Å, where N had 3 H at 1.02 Å (of which 2 H are now 2.27 to 2.96 Å away), and lies 1.5 Å off the site, and 4 H atoms have moved 1.2 to 1.6 Å off their sites.", "Formation energy, not settled: 2.70 eV with the Fermi level in mid-gap (−0.99 eV at the valence-band top and −0.28 eV at the conduction-band bottom), with chemical potentials, counted from the elements at 0 K, of −4.37 eV for O and −1.61 eV for N, in equilibrium with solid BN from the Materials Project, solid LiH from the Materials Project, solid LiBH₄ from the Materials Project and solid Li₃BO₃ from the Materials Project. By these energies the crystal can't form from H₂ and N₂ at 1000 K and 1 bar (−0.71 eV for H and −1.03 eV for N), so the growth that needs the least of those gases is taken, whether or not it is the best. Where the energy is below zero, the defect would form until it had moved the Fermi level.", "At a charge of −1 at least one starting structure didn't settle, or rearranged the whole cell, and is left out."]}, "run_times": {"this_property": ["Our DFT code, r²SCAN single point (40 atoms, 24 k-points): 7 s on 4 vCPUs (Intel Xeon 6975P-C).", "Our DFT code, r²SCAN single point (40 atoms, 112 k-points): 5 s on 16 vCPUs (AMD EPYC).", "Our DFT code, r²SCAN single point with band energies, 3 runs (40 atoms): from 12 s (64 k-points, bands at 4 k-points) to 17 s (24 k-points, bands at 78 k-points) on 4 vCPUs, summing to 42 s.", "Our DFT code, HSE06 single point (40 atoms, 18 k-points): 31 s on 16 vCPUs (AMD EPYC).", "Our DFT code, r²SCAN DFPT Γ-point phonons, permittivity and Born charges with their ground state (40 atoms, 24 k-points, further k-points of its own for the field's response): 2.1 min on 4 vCPUs (Intel Xeon Platinum 8488C).", "pydefect, finite-size charge corrections, 11 runs: 2 to 3 s each on 4 vCPUs (AMD EPYC), summing to 31 s.", "Its runs, timed or not, include those on the perfect crystal, and any on an element, but not those behind its hull of competing phases."]}}